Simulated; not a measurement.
{"formula": "CsYSnBr6", "space_group": "P312", "property": "orbital make-up of the electronic states", "method": {"name": "r²SCAN+rVV10, with Löwdin's projections of the states", "program": "our DFT code", "known_error": "In our tests on 61 crystals, our DFT code and VASP agreed within 0.05 eV on a centre and 1 point on a share nine times in ten, but another choice of orbitals often changes a share by 10 to 60% of itself, and typically moves a centre by 0.1 eV, or by 0.3 for an early metal's d and 0.7 for a metal's p."}, "notes": ["Our DFT code projects the states on free atoms' orbitals, made orthogonal by Löwdin's method, and our own script averages over energy, so counts and shares are approximate.", "A shell's centre is the mean energy of the middle 80% of its filled states, over all its element's atoms, and its marks are the means around their 10% and 90% points. Its count includes its share of the bonds, so a formally empty shell has one too.", "Energies are from the valence-band top, and states are counted down to −17 eV. A shell may have gaps between its marks, so its centre is a mean and needn't be a level. Weight in a distant band can pull a mark far out, and the centre too.", "The shares of the highest filled and the lowest empty state are means over any states that are degenerate with them. Those within 0.3 eV can differ, since a flatter band nearby can outweigh that state.", "The rest of the states lies in shells that aren't named, such as most elements' outer s, or in no orbital, as between the atoms. Most metals' empty p shells aren't projected on, so their neighbours' counts and shares take in part of that weight.", "The empty d shell of Cs isn't projected on, so the other atoms' shares take in part of that weight.", "The d shell of Y is wide enough to take in part of the neighbours' states, so its weight in the filled states can be too high.", "These states are calculated without spin–orbit coupling, which would split Br 4p, Cs 5p and Sn 5p.", "The remaining notes are on the crystal's structure and ground state.", "The gap of a halide in r²SCAN+rVV10 is typically 25 to 35% too narrow, by our tests.", "With spin–orbit coupling a gap in r²SCAN+rVV10 is usually too narrow, so it needn't be nearer the real one than the gap without."], "values": {"filled_shells": {"Cs 5p": {"electrons_per_atom": 6.0, "centre_eV": -7.33, "lower_mark_eV": -7.4, "upper_mark_eV": -7.2}, "Y 4d": {"electrons_per_atom": 1.7, "centre_eV": null, "lower_mark_eV": null, "upper_mark_eV": -1.6}, "Sn 5s": {"electrons_per_atom": 2.0, "centre_eV": -4.65, "lower_mark_eV": -6.8, "upper_mark_eV": -0.1}, "Sn 5p": {"electrons_per_atom": 1.4, "centre_eV": null, "lower_mark_eV": null, "upper_mark_eV": -2.2}, "Br 4p": {"electrons_per_atom": 5.4, "centre_eV": -2.12, "lower_mark_eV": -3.2, "upper_mark_eV": -1.3}}, "shares_within_0.3_eV_of_the_valence_band_top_percent": {"Br 4p": 66, "Sn 5s": 28, "Y 4d": 3, "the rest": 2}, "shares_within_0.3_eV_of_the_conduction_band_bottom_percent": {"Y 4d": 55, "Sn 5p": 31, "Br 4p": 7, "the rest": 7}, "shares_of_the_highest_filled_state_percent": {"Br 4p": 68, "Sn 5s": 28, "Y 4d": 2, "the rest": 1}, "shares_of_the_lowest_empty_state_percent": {"Sn 5p": 51, "Y 4d": 33, "Br 4p": 7, "the rest": 9}}, "structure": {"cell": {"a": 7.557, "c": 7.457}, "sites": [["Cs", "1a", 0, 0, 0], ["Y", "1d", "1/3", "2/3", 0.5], ["Sn", "1f", "2/3", "1/3", 0.5], ["Br", "6l", 0.0166, 0.3896, 0.2779]], "relaxed_in": "r²SCAN+rVV10", "starting_structure": "a calculated one from the Alexandria database"}, "ground_state": {"method": "r²SCAN+rVV10", "program": "our DFT code", "energy_above_hull_meV_per_atom": 49, "magnetic_order": "none"}, "notes_on_the_results": {"notes": ["Part of Y 4d lies far down, among the s bands, which pull its lower mark down to −13.6 eV, and can pull its centre too, which comes out at −3.59 eV, so neither is given as a value.", "Part of Sn 5p lies far down, among the s bands, which pull its lower mark down to −14.2 eV, and can pull its centre too, which comes out at −4.16 eV, so neither is given as a value.", "The highest energy at which Cs 5p holds most of the states is −7.31 eV, and the next band begins 1.00 eV above that."]}, "run_times": {"this_property": ["Our DFT code, r²SCAN+rVV10 single point with density of states (9 atoms, 4×4×4 k-mesh, 648-point k-mesh for the density of states): 36 s on 16 vCPUs (Intel Xeon)."]}}